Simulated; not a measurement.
{"formula": "BaSr3F8", "space_group": "Pm-3m", "property": "point defect", "of": {"defect": "O on F's site"}, "method": {"name": "HSE06 supercell at one k-point, with the atoms held where r²SCAN left them after a search in PBEsol, and corrected for its size", "program": "VASP 6.6.1, with our DFT code for the band gap and the permittivities, and pydefect 0.10.1 for the correction"}, "notes": ["Each charge's spin was chosen at a k-point that splits degenerate levels, and in PBEsol unless another came close there, so a higher one may be the true one. Only the nearest neighbours are listed, so longer bonds may be left out.", "The remaining notes are on the crystal's structure and ground state.", "The gap of a halide in r²SCAN is typically 25 to 35% too narrow, by our tests."], "caution": "Some of these results are doubtful; see the notes after them.", "values": {"host_band_gap_eV": 8.62, "stable_charges": [2, 1, 0, -1], "transition_levels": [{"charges": "+2/+1", "above_valence_band_eV": 0.67, "below_conduction_band_eV": 7.96}, {"charges": "+1/0", "above_valence_band_eV": 1.79, "below_conduction_band_eV": 6.83}, {"charges": "0/-1", "above_valence_band_eV": 4.46, "below_conduction_band_eV": 4.17}]}, "structure": {"cell": {"a": 5.894}, "sites": [["Ba", "1a", 0, 0, 0], ["Sr", "3c", 0, 0.5, 0.5], ["F", "8g", 0.2574, 0.2574, 0.2574]], "relaxed_in": "r²SCAN", "starting_structure": "a calculated one from the Alexandria database"}, "ground_state": {"method": "r²SCAN", "program": "our DFT code", "energy_above_hull_meV_per_atom": 14, "magnetic_order": "none"}, "notes_on_the_results": {"notes": ["Charges from +3 to −1 were calculated, in a supercell of 48 atoms whose images lie 10.2 Å apart. There, at one mean-value k-point, away from Γ, VASP relaxed 20 defect structures with PBEsol, and then, with r²SCAN, the best at each charge that the defect held. A relaxation stops, often at its first step in the second functional, once it is predicted to gain under 4 meV more in the first or 8 meV in the second, and that gain is counted. One that runs out of steps may have up to 50 meV left. The size correction (after Kumagai and Oba) uses a static permittivity of 7.0.", "VASP then ran HSE06 on four of the defect's structures and on the perfect cell, with the atoms held. Those are the states that were stable in r²SCAN or might become so, and the hybrid hasn't tested any other charge. The valence-band top is the perfect cell's highest level, moved by r²SCAN's step from its k-point to the true top, and the gap of 8.6 eV is HSE06's by our DFT code.", "As the Fermi level rises through the gap, the defect's charge goes from +2 to +1, then 0, then −1. (+2/+1) lies 0.67 eV above the valence-band top and 7.96 eV below the conduction-band bottom. (+1/0) lies 1.79 eV above the valence-band top and 6.83 eV below the conduction-band bottom. (0/−1) lies 4.46 eV above the valence-band top and 4.17 eV below the conduction-band bottom.", "Counting from the valence-band top, the study from r²SCAN's energies, in the same gap, has (+2/+1) at 0.62 eV; (+1/0) at 1.80 eV; (0/−1) at 4.39 eV.", "At a charge of −1, it has 3 Sr at 2.40 Å, 1 Ba at 2.51 Å and 6 F at 2.97 to 3.12 Å, where F had 3 Sr at 2.53 Å, 1 Ba at 2.63 Å and 6 F at 2.86 to 3.03 Å. At a charge of 0, with one unpaired electron and 92% of the atoms' spin on one O, it has 1 Ba at 2.56 Å, 3 Sr at 2.57 Å and 6 F at 2.86 to 3.05 Å, where F had 3 Sr at 2.53 Å, 1 Ba at 2.63 Å and 6 F at 2.86 to 3.03 Å. At a charge of +1, with two unpaired electrons and 83% of the atoms' spin on one O, it has 6 F at 2.25 to 3.18 Å and 1 Sr at 2.56 Å, where F had 3 Sr at 2.53 Å, 1 Ba at 2.63 Å and 6 F at 2.86 to 3.03 Å (of which 1 Ba is now 2.94 Å away and 2 Sr are now 2.78 Å away), and lies 0.3 Å off the site. At a charge of +2, with one unpaired electron and 70% of the atoms' spin on one O, it has 3 F at 1.45 to 2.34 Å and 1 Sr at 2.67 Å, where F had 3 Sr at 2.53 Å, 1 Ba at 2.63 Å and 6 F at 2.86 to 3.03 Å (of which 1 Ba is now 3.85 Å away, 2 Sr are now 2.82 to 2.91 Å away and 3 F are now 3.74 to 3.83 Å away), and lies 1.2 Å off the site, and one F atom has moved 2.0 Å towards the defect's site.", "At a charge of +2, HSE06 leaves a force of 1.1 eV/Å, net of any in the perfect cell, on an atom, so that state might gain up to some tenths of an eV by relaxing.", "In r²SCAN another spin lay about as low at a charge of +1. The hybrid wasn't run with that spin, so such a charge may be more stable than it seems here.", "In the study in r²SCAN, the last hole at a charge of +2 is bound hardly more deeply, if at all, than one that traps itself in the perfect crystal, which gains 1.59 eV with its self-interaction avoided. So it may belong or pass to the host, and that charge may not be stable. HSE06 often makes so wide a gap too narrow, by a few tenths of an eV or, in the widest, by over 2 eV, so levels may lie further from one edge or both than is given, and one just inside the true gap may be missed."], "on_the_method": {"known_error": "Only two deep acceptors' levels were checked, which were 0.06 and 0.13 eV deeper than measured."}}, "run_times": {"this_property": ["Our DFT code, r²SCAN single point (12 atoms, 54 k-points): 6 s on 4 vCPUs (AMD EPYC).", "Our DFT code, HSE06 single point (12 atoms, 32 k-points): 12 s on 16 vCPUs (AMD EPYC).", "Our DFT code, r²SCAN single point with band energies (12 atoms, 5×5×5 k-mesh, bands at 4 k-points): 7 s on 4 vCPUs (AMD EPYC).", "Our DFT code, r²SCAN DFPT Γ-point phonons, permittivity and Born charges with their ground state (12 atoms, 54 k-points, further k-points of its own for the field's response): 15 s on 16 vCPUs (AMD EPYC).", "pydefect, finite-size charge corrections, 25 runs: 2 to 3 s each on 4 vCPUs (AMD EPYC), summing to 62 s.", "Its runs, timed or not, include those on the perfect crystal, and the semilocal search for the defect's structures."]}}